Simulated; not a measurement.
{"formula": "CuMg2(AsO4)2", "space_group": "P-1", "property": "lattice thermal conductivity", "of": {"temperature_K": 600}, "method": {"name": "the phonons' Boltzmann equation with three-phonon, four-phonon and isotope scattering but none by spins, and wave-like tunnelling between branches, on forces from r²SCAN", "program": "The DFT code, phono3py 4.13 and FourPhonon 1.3, with our own scripts for the force constants", "known_error": "In our test of r²SCAN near 300 K on 44 crystals that are bonded in three dimensions, it lay typically 13% above single crystals' measured values and 50% above polycrystals', and one in ten was off by a factor of 2. None of those was a metal or a magnet, or held hydrogen."}, "notes": ["The crystal is taken as perfectly ordered, and any mixing of its elements on one kind of site, as in a solid solution, would usually lower the conductivity, and greatly if their masses differ widely.", "The conductivity is a mean over directions, for the perfect lattice as it is at 0 K, whether or not that survives to this temperature.", "The force constants were fitted to the forces in 70 randomly displaced supercells, with Born charges found by perturbation theory with PBEsol+U, on the crystal as relaxed in that, with a U of 7 eV on Cu.", "The forces are those of the antiferromagnetic state that was calculated, at 0 K. Heat that the spins carry is left out, and so is their scattering of phonons. That scattering would lower the lattice's part, above all where the spins are disordered. In our test at 300 K, MnF₂, MnO and MnTe, and NiO and Fe₂O₃ with a U, came out at 0.7 to 1.4 times their measured conductivities, but Cr₂O₃ at 3.4 times.", "The strongest bonds set the cubic forces' share, which says little of a loosely held atom.", "The carriers' medians are weighted by the heat that each mode carries, and that of the free path needn't be the product of the other two. These medians follow whichever modes still carry the heat, so more scattering can raise them.", "Branches are counted from the lowest at each wavevector.", "The phonons' mesh has 693 wavevectors, and a listed mode's share of the heat is that of all its equivalent wavevectors together. The modes nearest Γ also stand for the longer waves that the mesh misses, so their shares, and those of the lowest frequencies, depend on the mesh.", "Tunnelling between branches is in the conductivity, and is left out of the shares of the heat and of the medians.", "An element's sites are numbered in the order in which the structure lists them.", "The heat capacity and the diffusivity too are the vibrations' alone.", "Wavevectors q are in the reciprocal axes of the conventional cell.", "The remaining notes are on the crystal's structure and ground state.", "r²SCAN can choose the wrong magnetic order, or give one to a crystal that really has none."], "caution": "The crystal's structure or ground state is in some doubt; see the notes after the results.", "values": {"conductivity_W_per_m_K": 5.3, "conductivity_by_axis_W_per_m_K": {"a": 6.7, "b": 5.4, "c": 4.7}, "principal_conductivities_W_per_m_K": [3.7, 5.3, 7.0], "isotopically_pure_conductivity_W_per_m_K": 5.4, "conductivity_in_100_nm_grains_W_per_m_K": 4.1, "conductivity_by_axis_within_one_100_nm_grain_W_per_m_K": {"a": 5.2, "b": 4.1, "c": 3.7}, "frequency_below_which_heat_is_carried_in_100_nm_grains_cm-1": {"50%": 86, "90%": 252}, "percent_of_heat_by_the_lowest_three_branches_in_100_nm_grains": 66, "lattice_thermal_diffusivity_mm2_per_s": 1.7, "isochoric_heat_capacity_MJ_per_m3_K": 3.13, "heat_carriers": {"median_free_path_nm": 20, "median_speed_km_per_s": 3.0, "median_lifetime_ps": 5.8, "percent_of_heat_capacity_that_carries_half_the_heat": 1.1}, "frequency_below_which_heat_is_carried_cm-1": {"50%": 72, "90%": 211}, "percent_of_heat_by_frequency_cm-1": {"0 to 50": 32, "50 to 100": 37, "100 to 150": 14, "150 to 200": 6, "200 to 250": 3, "250 to 300": 2, "300 to 350": 2, "over 350": 4}, "percent_of_heat_by_branch": {"1": 26, "2": 27, "3": 20, "4": 5, "5": 3, "6": 3, "7 to 39": 16}, "modes_that_carry_the_most_heat": [{"branch": 2, "at": "q = (1/11, 0, 0)", "equivalent_wavevectors": 2, "frequency_cm-1": 23, "speed_km_per_s": 3.6, "lifetime_ps": 59, "percent_of_heat": 2.0}, {"branch": 2, "at": "q = (0, 1/9, 0)", "equivalent_wavevectors": 2, "frequency_cm-1": 28, "speed_km_per_s": 3.9, "lifetime_ps": 38, "percent_of_heat": 1.7}, {"branch": 3, "at": "q = (1/11, 0, 0)", "equivalent_wavevectors": 2, "frequency_cm-1": 44, "speed_km_per_s": 7.0, "lifetime_ps": 14, "percent_of_heat": 1.7}, {"branch": 3, "at": "q = (1/11, 1/9, 0)", "equivalent_wavevectors": 2, "frequency_cm-1": 47, "speed_km_per_s": 5.9, "lifetime_ps": 16, "percent_of_heat": 1.7}, {"branch": 2, "at": "q = (0, 0, 1/7)", "equivalent_wavevectors": 2, "frequency_cm-1": 27, "speed_km_per_s": 4.0, "lifetime_ps": 32, "percent_of_heat": 1.6}, {"branch": 1, "at": "q = (0, 1/9, 1/7)", "equivalent_wavevectors": 2, "frequency_cm-1": 29, "speed_km_per_s": 3.6, "lifetime_ps": 40, "percent_of_heat": 1.6}, {"branch": 1, "at": "q = (1/11, 0, 0)", "equivalent_wavevectors": 2, "frequency_cm-1": 19, "speed_km_per_s": 3.0, "lifetime_ps": 68, "percent_of_heat": 1.6}, {"branch": 3, "at": "q = (0, 1/9, 0)", "equivalent_wavevectors": 2, "frequency_cm-1": 44, "speed_km_per_s": 5.9, "lifetime_ps": 12, "percent_of_heat": 1.2}], "heat_capacity_weighted_anharmonic_linewidth_percent_of_frequency": 3.2, "cubic_forces_at_classical_thermal_displacements_percent_of_harmonic": 23, "four_phonon_percent_of_heat_carrying_phonons_scattering": 11, "tunnelling_percent_of_conductivity": 11}, "structure": {"cell": {"a": 5.06, "b": 5.334, "c": 6.621, "alpha": 69.42, "beta": 87.14, "gamma": 68.8}, "sites": [["Cu", "1a", 0, 0, 0], ["Mg", "2i", 0.2729, 0.232, 0.3127], ["As", "2i", 0.3658, 0.3594, 0.7744], ["O", "2i", 0.1359, 0.6929, 0.6535], ["O", "2i", 0.2358, 0.2054, 0.0102], ["O", "2i", 0.3138, 0.6296, 0.1664], ["O", "2i", 0.4073, 0.1576, 0.6198]], "relaxed_in": "r²SCAN", "starting_structure": "a calculated one from the Open Quantum Materials Database"}, "ground_state": {"method": "r²SCAN", "program": "dft", "energy_above_hull_meV_per_atom": 0, "magnetic_order": "antiferromagnetic"}, "notes_on_the_results": {"notes": ["The direction of the lowest principal value lies 24° from the normal to a and b.", "The conductivity would be 12% higher without four-phonon scattering, and 1% lower in the relaxation-time approximation.", "Our own correction for the longest sound waves, which phono3py's mesh samples poorly, gives 11% of the conductivity.", "The grains' walls are taken to scatter every phonon. The conductivity in grains includes 0.57 W/(m K) of tunnelling, which was calculated again with the walls' scattering added to the modes' widths. The values by axis within one grain include tunnelling.", "Tunnelling isn't calculated again for the mean values without four-phonon scattering and with one isotope of each element, but is held at 0.56 W/(m K).", "By the fitted force constants, the lowest optical mode at Γ is 118 cm⁻¹, moving the atoms mostly along b, with 56% of its kinetic energy on O (27% on O1 and 23% on O4) and 36% on As; and the lowest mode of the waves that double the cell, at q = (0, 0, 1/2), is 55 cm⁻¹, with 37% of its kinetic energy on As, 28% on O (10% on O2), 22% on Cu and 13% on Mg. A mode can be low because its atoms are heavy, so these shares needn't show which atom is held most loosely.", "A separate calculation of its harmonic spectrum, by frozen waves, found no imaginary mode at its own wavevectors.", "The remaining notes are on the crystal's structure and ground state.", "Without a U, the gap in r²SCAN of a compound with moments on an open d shell can be several times too narrow."]}, "run_times": {"this_property": ["Drawing of randomly displaced supercells: 2 s on 4 vCPUs (AMD EPYC).", "r²SCAN single point, 74 runs (spin-polarised): from 19 s (78 atoms, 2×2×2 k-mesh) to 1.7 min (130 atoms, 12 k-points) on 16 vCPUs (AMD EPYC), summing to 55 min.", "PBEsol+U single point, 3 runs (26 atoms, spin-polarised): from 7 s (36 k-points) to 22 s (144 k-points) on 16 vCPUs (AMD EPYC), summing to 39 s.", "PBEsol+U search for the lowest filling of the orbitals (26 atoms, 12 k-points, spin-polarised, light settings): 22 s on 4 vCPUs (AMD EPYC).", "PBEsol+U relaxation (26 atoms, 36 k-points, spin-polarised, 6 steps): 21 s on 16 vCPUs (AMD EPYC).", "PBEsol+U single point with band energies, 2 runs (26 atoms, 144 k-points, spin-polarised): 27 s (bands at 29 k-points) and 36 s (bands at 129 k-points) on 16 vCPUs (AMD EPYC).", "PBEsol+U DFPT permittivity and Born charges with their ground state (26 atoms, 60 k-points, further k-points of its own for the field's response, spin-polarised): 1.9 min on 16 vCPUs (AMD EPYC).", "phono3py and FourPhonon, phonon Boltzmann transport with three-phonon scattering and randomly sampled four-phonon processes, after a fit of force constants to given forces (13 atoms, 693 three-phonon q-points): 13 min on 16 vCPUs (AMD EPYC).", "Together these used 19 vCPU-hours."]}}